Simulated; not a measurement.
{"formula": "MgNi4O5(O2)2", "space_group": "P2/c", "property": "refractive index and optical absorption", "method": {"name": "r²SCAN+U by independent particles, moved to HSE06's gap, without excitons, local fields, phonons or spin–orbit coupling", "program": "dft", "known_error": "We have no test on magnets, and in our tests on 54 other crystals with direct gaps over 1.2 eV, it missed the refractive index measured below the gap by 3% on average."}, "notes": ["Local fields, which are strong in an O–O pair, would lower the index most along its bond, and can halve the birefringence.", "HSE06 can hold up moments and open a false gap in a compound that is really a metal, as many with one d electron or a mixed valence are.", "The onsets share the error of HSE06's gap. In our tests on 44 magnetic insulators of 3d metals, HSE06 missed the measured gap, mostly an edge of absorption, by 0.7 eV on average, and was usually too wide.", "The remaining notes are on the crystal's structure and ground state.", "In our tests on oxides, the gap in r²SCAN with a U missed measured ones by 0.5 eV on average, and was about as often too wide as too narrow.", "r²SCAN+U can choose the wrong magnetic order, or give one to a crystal that really has none."], "caution": "Some of these results are doubtful; see the notes after them.", "structure": {"cell": {"a": 7.898, "b": 5.373, "c": 11.303, "beta": 132.33}, "sites": [["Mg", "2e", 0, 0.2253, 0.25], ["Ni", "4g", 0.2081, 0.4841, 0.0436], ["Ni", "4g", 0.359, 0.3994, 0.8445], ["O", "2f", 0.5, 0.5448, 0.25], ["O", "4g", 0.0912, 0.4302, 0.1424], ["O", "4g", 0.1883, 0.1373, 0.967], ["O", "4g", 0.222, 0.115, 0.8675], ["O", "4g", 0.3117, 0.3754, 0.4544]], "relaxed_in": "r²SCAN+U (U = 2.4 eV on Ni)", "starting_structure": "a calculated one from the Alexandria database"}, "values": {"refractive_index_at_long_wavelengths": 2.37, "electronic_permittivity": 5.79, "refractive_index_at_589_nm": 2.35, "refractive_index_at_589_nm_by_polarisation": {"nearly perpendicular to the bc plane": 2.54, "along b": 1.94, "at 6° from c": 2.56}, "birefringence_at_long_wavelengths": 1.06, "birefringence_at_589_nm": 0.618, "abbe_number": null, "onset_of_direct_absorption_at_1_per_μm_eV": 1.82, "onset_above_band_gap_eV": 0.26, "onset_of_direct_absorption_at_10_per_μm_eV": 1.87, "direct_absorption_at_589_nm_per_μm": 34, "efficiency_of_an_ideal_solar_cell_0.5_μm_thick_by_direct_absorption_percent": 22.3}, "ground_state": {"method": "r²SCAN+U", "program": "dft", "energy_above_hull_meV_per_atom": 225, "magnetic_order": "ferromagnetic"}, "notes_on_the_results": {"notes": ["Every transition is moved up by 1.29 eV, which makes the least direct gap 1.77 eV, as in HSE06. The band gap in HSE06 is 1.56 eV, and without phonons nothing is absorbed between the two.", "The transition across r²SCAN+U's least direct gap, at Γ, is forbidden or nearly so: its Kane energy 2|p|²/m is under 0.01 eV. No transition at that point up to 3.0 eV higher has a mean Kane energy of 1 eV.", "Some polarisation reaches 1 per μm at 1.80 eV, and at 2.01 eV all of them do, a spread of 0.20 eV. The first polarisation lies nearly perpendicular to the bc plane and the last along b, 90° apart.", "Up to 9 eV, the mean ε₂, smoothed by 0.1 eV, has peaks of 12 at 2.0 eV, 3.6 at 3.1 eV, 4.1 at 4.7 eV and 1.6 at 8.0 eV.", "Light of 589 nm lies above the direct gap, so the index there is the real part of a complex one, which we haven't tested and which can change fast with the wavelength. The mean index doesn't rise from 656 nm to 486, where it is 4.21 and 1.96, so it has no Abbe number.", "The mean indices, the absorption, its onsets and the efficiency are from n and k averaged over the three principal polarisations, whose permittivities are the eigenvalues of the complex tensor. The electronic permittivity is the mean of those eigenvalues in the static limit, and so needn't be the mean index squared. At 589 nm the three polarisations have indices of 1.94, 2.54 and 2.56, and coefficients 4πk/λ of 1.6, 85 and 16 per μm. The onsets that are given for single polarisations are for linear ones, which needn't be these. Where the polarisations differ much, a real film or powder can be far from their mean, depending on its grains' size and orientation. Strong transitions at lower photon energies push at least one polarisation's ε₁ near or below zero there. Local fields and those transitions' lifetimes would move and weaken that resonance, so the values at this wavelength are only rough.", "Sunlight (AM1.5G) offers 27.0 mA/cm² above the band gap of 1.56 eV, of which a film 500 nm thick on a mirror, with no reflection at its front, absorbs 19.3 by direct transitions. With only the radiative loss of a perfect absorber with that gap, a film's efficiency would be 22.3%. That is as uncertain as the absorption near the edge.", "The shift exceeds the gap that it corrects, so the strength of the absorption near the edge is uncertain. Where that absorption is strong, the index is uncertain too, even at long wavelengths. In a magnet one shift for all transitions is crude, and those within an ion's own shell, which colour many such crystals, are missing.", "The remaining notes are on the crystal's structure and ground state.", "The crystal's relaxation moved far from the starting structure.", "The gap depends on the magnetic order: on the k-points of the final runs in r²SCAN+U, an order with opposed spins at +15.0 meV per Ni has a gap about 0.8 eV wider than the given order's."]}, "run_times": {"this_property": ["HSE06 single point with band energies (28 atoms, 24 k-points, bands at 8 k-points, spin-polarised): 2.3 min on 16 vCPUs (AMD EPYC).", "r²SCAN+U single point with independent-particle optics (28 atoms, 120 k-points, 60-point k-mesh for the optics, 263 bands, k·p interpolation between the k-points, spin-polarised): 98 s on 16 vCPUs (AMD EPYC).", "r²SCAN+U single point with independent-particle optics (28 atoms, 120 k-points, 1 k-point for the optics, 72 empty bands, spin-polarised): 2.1 min on 16 vCPUs (AMD EPYC).", "Together these used 98 vCPU-minutes."]}}